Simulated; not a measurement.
{"formula": "K3Os(SO2)(CN)4·H2O", "space_group": "P-1", "property": "refractive index and optical absorption", "method": {"name": "r²SCAN+rVV10 by independent particles, moved to HSE06's gap, without excitons, local fields, phonons or spin–orbit coupling", "program": "dft", "known_error": "In our tests on 54 crystals with direct gaps over 1.2 eV, it missed the refractive index measured below the gap by 3% on average, while Abbe numbers were about a quarter too high, and absorption near the edge was often only half the measured."}, "notes": ["If p, d or f levels of Os form a band edge, spin–orbit coupling mixes them, which can brighten a weak or forbidden transition, though not one that parity forbids, and can shrink the spread between polarisations.", "If this gap lies between the filled and the empty d levels of Os, excitations within that shell can absorb light far below it.", "The onsets share the error of HSE06's gap. In our tests on 13 compounds of Ru, Rh or Os without moments, to which it gave under 2.3 eV, HSE06's gap was always wider than the measured one, by 0.35 eV on average.", "Coordinates of k are in the reciprocal axes of the conventional cell.", "The remaining notes are on the crystal's structure and ground state.", "The gap in r²SCAN+rVV10 is typically 20 to 30% too narrow, by our tests."], "caution": "Some of these results are doubtful; see the notes after them.", "values": {"refractive_index_at_long_wavelengths": 1.82, "electronic_permittivity": 3.3, "refractive_index_at_589_nm": 1.87, "refractive_index_at_589_nm_by_polarisation": {"at 15° from b": 1.81, "at 19° from c": 1.87, "at 44° from a": 1.93}, "birefringence_at_long_wavelengths": 0.097, "birefringence_at_589_nm": 0.122, "abbe_number": 21, "onset_of_direct_absorption_at_1_per_μm_eV": 3.46, "onset_above_band_gap_eV": 0.01, "onset_of_direct_absorption_at_10_per_μm_eV": 3.72, "direct_absorption_at_589_nm_per_μm": 0, "efficiency_of_an_ideal_solar_cell_0.5_μm_thick_by_direct_absorption_percent": 0.8}, "structure": {"cell": {"a": 7.863, "b": 8.732, "c": 8.913, "alpha": 84.56, "beta": 64.25, "gamma": 82.69}, "sites": [["K", "2i", -0.0001, 0.2478, 0.0831], ["K", "2i", 0.2213, 0.3813, 0.5702], ["K", "2i", 0.239, 0.8551, 0.4392], ["Os", "2i", 0.4932, 0.3411, 0.0587], ["C", "2i", 0.2888, 0.2208, 0.2342], ["C", "2i", 0.3195, 0.8476, 0.0013], ["C", "2i", 0.4159, 0.6301, 0.7637], ["C", "2i", 0.4146, 0.2834, 0.885], ["O", "2i", 0.081, 0.5349, 0.1237], ["O", "2i", 0.1706, 0.0439, 0.6894], ["O", "2i", 0.1898, 0.5912, 0.3275], ["N", "2i", 0.1576, 0.1656, 0.3378], ["N", "2i", 0.1956, 0.9459, 0.0443], ["N", "2i", 0.3602, 0.6337, 0.6611], ["N", "2i", 0.3749, 0.237, 0.7868], ["H", "2i", 0.0424, 0.0517, 0.7794], ["H", "2i", 0.2488, 0.0811, 0.7355], ["S", "2i", 0.2511, 0.5435, 0.1542]], "relaxed_in": "r²SCAN+rVV10", "starting_structure": "a measured one from the Crystallography Open Database"}, "ground_state": {"method": "r²SCAN+rVV10", "program": "dft", "energy_above_hull_meV_per_atom": 159, "magnetic_order": "none"}, "notes_on_the_results": {"notes": ["Every transition is moved up by 0.81 eV, which makes the least direct gap 3.45 eV, as in HSE06. That is also its band gap.", "The transition across r²SCAN+rVV10's least direct gap, at the zone-boundary point k = (0, 0.5, 0.5), is weak: its Kane energy 2|p|²/m is 0.02 eV, as a mean over polarisations. The first transition at that point whose mean Kane energy is 1 eV or more lies 1.66 eV higher.", "Some polarisation reaches 1 per μm at 3.45 eV, and each has done so by 3.92 eV. But they don't all reach it at once until 5.61 eV.", "Up to 10 eV, the mean ε₂, smoothed, has 6 peaks, of which the lowest in energy and the most prominent are 2.2 at 3.8 eV, 1.9 at 5.1 eV, 4.1 at 6.5 eV and 4.8 at 7.1 eV.", "Spin–orbit coupling, which is left out, narrows the least direct gap by 0.10 eV, and may move the onsets by as much."]}, "run_times": {"this_property": ["HSE06 single point with band energies (36 atoms, 3×3×3 k-mesh, bands at 8 k-points): 52 s on 32 vCPUs (AMD EPYC).", "r²SCAN+rVV10 single point with independent-particle optics, 2 runs (36 atoms, 36 k-points): 39 s (1 k-point for the optics, 68 empty bands) and 7.0 min (124 empty bands) on 16 vCPUs (AMD EPYC).", "Together these used 2.5 vCPU-hours."]}}